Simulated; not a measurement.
{"formula": "Sr3CaO4", "space_group": "Cmmm", "property": "surface energy and band edges", "of": {"face": "(2 0 1)", "termination": "Sr3CaO4, with Sr3CaO4 at 2.54 Å beneath it as cut"}, "method": {"name": "r²SCAN on a slab, with HSE06 for the band edges that are marked so", "program": "dft", "known_error": "In our tests on ten faces, ionisation energies were on average 0.4 eV off in HSE06 and 0.8 in r²SCAN, and up to 1.1 and 1.7 too low (MgO), and seven faces' affinities 0.3 and 0.4 eV off on average, and up to 0.9 and 1.2; the surface energy is untested."}, "notes": ["The band edges are the crystal's own, and leave out the face's states in the gap.", "The cut breaks 11.7 Sr–O (2.54 to 2.58 Å) and 3.9 Ca–O (2.49 Å) bonds per nm², for the two new faces together.", "The slab is bare and stoichiometric. A learned potential (PET-OMat) chose its cut and starting positions, from which r²SCAN relaxed it, with its middle held. A reconstruction may have been missed.", "The remaining notes are on the crystal's structure and ground state.", "The gap in r²SCAN is typically 20 to 30% too narrow, by our tests."], "caution": "Some of these results are doubtful; see the notes after them.", "structure": {"cell": {"a": 7.181, "b": 10.146, "c": 3.587}, "sites": [["Sr", "2a", 0, 0, 0], ["Sr", "4f", 0.25, 0.25, 0.5], ["Ca", "2b", 0.5, 0, 0], ["O", "4h", 0.2589, 0, 0.5], ["O", "4i", 0, 0.2551, 0]], "relaxed_in": "r²SCAN", "starting_structure": "a calculated one from the Alexandria database", "slab": {"atoms": 56, "thickness_A": 17.8, "surface_cell": {"a": 7.18, "b": 7.18, "gamma": 90.0}}}, "values": {"surface_energy_J_per_m2": 0.63, "ionisation_energy_eV": 4.01, "electron_affinity_eV": 0.22, "ionisation_energy_hse06_eV": 4.63, "electron_affinity_hse06_eV": -0.18, "gap_at_face_eV": 3.02, "filled_surface_states_above_valence_top_eV": 0.23, "empty_surface_states_below_conduction_bottom_eV": 0.53, "tensile_surface_stress_averaged_over_directions_N_per_m": 1.8, "outer_atoms_move_out_from_slab_middle_A": {"O": {"least": -0.15, "greatest": -0.04}, "Ca": -0.17, "Sr": 0.01}}, "ground_state": {"method": "r²SCAN", "program": "dft", "energy_above_hull_meV_per_atom": 27, "magnetic_order": "none"}, "notes_on_the_results": {"notes": ["The lowest of the face's empty states lies only 0.75 eV under the vacuum level, and so may reach well outside the face.", "The remaining notes are on the crystal's structure and ground state.", "Learned potentials relaxed some other structures of this formula and put them higher, and DFT didn't calculate them, so one may still be lower."]}, "run_times": {"this_property": ["The learned potential PET-OMat, first guess at the structure, which DFT may not use (8 atoms): 13 s on 4 vCPUs (AMD EPYC).", "The learned potential PET-OMat, screening and relaxations of candidate slabs, 3 runs (at most 128 atoms): from 20 s (1 face) to 2.0 min (13 faces) on 16 vCPUs, summing to 2.8 min.", "r²SCAN single point, 9 runs: from 8 s (8 atoms, 90 k-points) to 41 s (40 atoms, 4 k-points, cell with vacuum) on 4 vCPUs (AMD EPYC), summing to 3.4 min.", "r²SCAN single point, 5 runs (cell with vacuum): from 12 s (40 atoms, 9 k-points) to 67 s (64 atoms, 12 k-points) on 16 vCPUs (AMD EPYC), summing to 3.2 min.", "r²SCAN relaxation in a fixed cell, 6 runs (cell with vacuum): from 12 s (24 atoms, 15 k-points, 4 steps) to 50 s (64 atoms, 6 k-points, 7 steps) on 16 vCPUs (AMD EPYC), summing to 2.5 min.", "r²SCAN single point with band energies, 3 runs (cell with vacuum): from 29 s (32 atoms, 18 k-points, bands at 28 k-points) to 1.8 min (64 atoms, 12 k-points, bands at 17 k-points) on 16 vCPUs (AMD EPYC), summing to 3.1 min.", "r²SCAN single point with band energies, 2 runs (8 atoms, 54 k-points, bands at 1 k-point): 5 to 6 s each on 4 vCPUs (AMD EPYC).", "HSE06 single point with band energies, 2 runs (8 atoms, 54 k-points, bands at 1 k-point): 8 to 12 s each on 16 vCPUs (AMD EPYC).", "HSE06 single point, 3 runs (cell with vacuum): from 3.4 min (24 atoms, 8 k-points) to 10 min (40 atoms, 4 k-points) on 16 vCPUs (AMD EPYC), summing to 20 min.", "Together these used 8.8 vCPU-hours.", "These runs were for 3 cuts of its faces together."]}}